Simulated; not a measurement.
{"material": "α-FeSi₂ on AlGaAs₂(001)", "family": "semiconductors under one contact", "design": {"semiconductor": "AlGaAs2", "face": "(001)", "contact": "alpha-FeSi2"}, "name": "α-FeSi₂ on AlGaAs₂(001)", "semiconductor": "AlGaAs2", "semiconductor_face": "(001)", "contact": "alpha-FeSi2", "contact_structure": "tetragonal", "contact_space_group": "P4/mmm", "spin": "none, so any magnetic order is left out", "terminating_element": null, "segregated_element": null, "method": "Periodic cells of alternating semiconductor and contact, each with two interfaces and its own orientation of the contact, which takes the strain. The learned potential PET-MAD chose each cell's endings and arrangement. Our DFT code then relaxed all but the semiconductor's middle in r²SCAN (PAW, 480 eV). A barrier joins r²SCAN's Fermi level to the bulk's HSE06 band edges through the electrostatic potential in that middle, with spin–orbit coupling in the valence edge. It and the interface energy are means of the cell's two interfaces. The interface energy is against the bulk semiconductor and the strained contact, whose strain energy is the learned potential's, at the chemical potentials given, which are in the middle of any range that is left free, and against the pure element for any added atoms. That with no reservoir has each cell at the potentials that favour it least, of those that the two crystals allow with the difference between the two mixed elements held as given. A relaxation has settled once its forces are under 0.12 eV/Å and the next step promises under 0.03 eV, or once they are under 0.35 eV/Å and two steps have gained under 0.03 eV.", "check_against_measurements": {"summary": "The calculated electron barriers were compared with 84 published values, for cleanly laid metals and a few silicides on 16 semiconductors, and their difference between two semiconductors under one contact was 0.42 eV off (root mean square), or 0.38 eV without two partly finished cases. Diamond, SiC, GaN and ZnO were then set aside, as their barriers had been 0.6 to 1.2 eV off in separate checks of changing the contact, and on the other eleven it was 0.30 eV off, against 0.58 eV for predicting none, with barriers that were 0.16 eV too low on average, and nearly 0.4 eV on ZnS, ZnTe and CdTe. The difference between two contacts on one III–V crystal was worse than predicting none, and so was that between two nitrides or other such compounds on Si or Ge. On Ge, counting a later comparison, six of the seven contacts that were calculated under 0.35 eV measure 0.49 to 0.60. The ordered alloys, InAs, GaSb, AlSb, AlP, BP, BAs, BeTe, CdSe, the polar faces of CdS, compound contacts on any of these but Si and Ge, hole barriers, interface energies and the effect of changing the face are unchecked.", "properties": {"electron barrier": {"bar": "missed, with an error in a change of 0.42 eV, against a bar of 0.40 and 1.50 for predicting no change, once two partly finished cases are counted", "least_change_taken_as_resolved": "0.45 eV"}}, "failed": {"a barrier's change between two contacts on one III–V crystal": "an error in a change of 0.22 eV, against a bar of 0.40 and 0.17 for predicting no change", "a barrier's change between two nitrides or other such compounds on Si or Ge": "an error in a change of 0.36 eV, against a bar of 0.40 and 0.26 for predicting no change"}}, "notes": ["with one cell, the barrier is that of the arrangement found, and another search could give a different one", "arsenic's chemical potential is against its layers as r²SCAN relaxed them, which lie much further apart than in grey arsenic", "every interface is clean and at 0 K; the search lets the outer 3 to 4 Å of each crystal mix, which for a reactive metal can take up most or all of the contact, as that may be only 11 Å thick", "the search is short and can miss the lowest arrangement, and the barriers have no image lowering or band bending", "the k-mesh is shifted to leave out the zone's centre, so states at a band's very edge aren't sampled; a negative barrier means that the Fermi level lies in the band, and its size is rough", "VASP supplied the band edges' small steps from the k-mesh to the true extrema, and the spin–orbit shift", "the two mixed elements' chemical potentials differ as the energies of formation of AlAs and GaAs do, or as nearly as the contact allows", "AlGaAs₂ is an ordered crystal, which stands for the alloy with equal parts", "a parent compound's calculated gap is 0.2 to 0.4 eV too narrow, so this crystal's is probably narrower than the real alloy's"], "caution": "Some of these results are doubtful; see the notes after them.", "electron_barrier_eV": 1.05, "hole_barrier_eV": 0.69, "hse06_band_gap_eV": 1.74, "interface_energy_J_per_m2": 2.43, "interface_energy_with_no_reservoir_J_per_m2": 2.94, "values_are": "means over the cells", "cells_without_a_result": 0, "barrier_standard_error_eV": 0.14, "barrier_standard_error_is": "from the 0.14 eV by which such a contact's cells usually scatter", "chemical_potentials_against_the_elements_eV": {"Al": -0.79, "Ga": -0.45, "As": -0.45, "Fe": -0.32, "Si": -0.16}, "cells": [{"contact_face": "(001)", "contact_strains_percent": [-0.3, -0.3], "area_angstrom2": 64.5, "formula": "Al17As36Fe37Ga17Si54", "electron_barrier_eV": 1.05, "hole_barrier_eV": 0.69, "interface_energy_J_per_m2": 2.43, "k_mesh": [4, 4, 1], "largest_force_eV_per_angstrom": 0.11, "relaxation_settled": true, "thickest_mixed_layer_angstrom": 0.7, "contact_atoms": 91, "contact_atoms_over_3.6_angstrom_from_the_semiconductors": 57, "structure_from_the_learned_potential": {"lattice_angstrom": [[8.029, 0.0, 0.0], [0.0, 8.029, 0.0], [-1.364, 2.882, 40.362]], "species": ["Si", "Si", "Si", "Si", "Si", "Si", "Si", "Si", "Si", "Fe", "Fe", "Fe", "Fe", "Fe", "Fe", "Fe", "Fe", "Fe", "Ga", "As", "As", "Al", "Al", "As", "Al", "As", "Fe", "Al", "As", "As", "As", "As", "Ga", "Ga", "Ga", "Ga", "As", "As", "As", "As", "Al", "Al", "Al", "Al", "As", "As", "As", "As", "Ga", "Ga", "Ga", "Ga", "As", "As", "As", "As", "Al", "Al", "Al", "Al", "As", "As", "As", "As", "Ga", "Ga", "Ga", "Ga", "As", "As", "As", "As", "Al", "Al", "Al", "Al", "As", "As", "As", "As", "Ga", "Ga", "Al", "Ga", "Ga", "As", "As", "As", "As", "Fe", "Fe", "Fe", "Fe", "Fe", "Fe", "Fe", "Fe", "Fe", "Si", "Si", "Si", "Si", "Si", "Si", "Si", "Si", "Si", "Si", "Si", "Si", "Si", "Si", "Si", "Si", "Si", "Si", "Fe", "Fe", "Fe", "Fe", "Fe", "Fe", "Fe", "Fe", "Fe", "Si", "Si", "Si", "Si", "Si", "Si", "Si", "Si", "Si", "Si", "Si", "Si", "Si", "Si", "Si", "Si", "Si", "Si", "Fe", "Fe", "Fe", "Fe", "Fe", "Fe", "Fe", "Fe", "Fe", "Si", "Si", "Si", "Si", "Si", "Si", "Si", "Si", "Si"], "cartesian_positions_angstrom": [[2.177, 0.584, -13.828], [4.832, 0.589, -13.786], [4.818, 3.294, -13.778], [2.181, 3.263, -13.773], [7.52, 3.294, -13.774], [7.526, 5.949, -13.77], [7.511, 0.588, -13.775], [4.834, 5.953, -13.747], [2.161, 5.946, -13.748], [0.848, 1.91, -12.566], [0.847, 7.289, -12.483], [3.479, 7.305, -12.458], [6.177, 7.282, -12.457], [6.164, 4.622, -12.45], [6.139, 1.941, -12.447], [0.861, 4.614, -12.446], [3.528, 1.902, -12.432], [3.463, 4.596, -12.42], [7.548, 3.239, -10.962], [2.103, 0.488, -10.952], [4.866, 3.334, -10.945], [7.564, 5.958, -10.918], [7.522, 0.646, -10.926], [4.939, 0.537, -10.922], [4.743, 5.97, -10.839], [2.103, 3.91, -10.638], [2.129, 6.114, -10.455], [2.137, 2.038, -9.047], [0.375, 6.059, -8.675], [3.764, 6.051, -8.622], [7.801, 1.971, -8.561], [4.362, 2.016, -8.302], [8.013, 4.116, -7.155], [8.026, 7.939, -7.108], [3.982, 4.098, -7.092], [4.008, 7.973, -7.082], [6.029, -0.044, -5.673], [6.022, 4.063, -5.693], [1.997, -0.0, -5.661], [1.973, 4.014, -5.674], [6.022, 6.022, -4.256], [6.022, 2.007, -4.256], [2.007, 6.022, -4.256], [2.007, 2.007, -4.256], [0.0, 6.022, -2.844], [0.0, 2.007, -2.844], [4.015, 6.022, -2.844], [4.015, 2.007, -2.844], [0.0, 0.0, -1.422], [0.0, 4.015, -1.422], [4.015, 0.0, -1.422], [4.015, 4.015, -1.422], [6.022, 0.0, 0.0], [6.022, 4.015, 0.0], [2.007, 0.0, 0.0], [2.007, 4.015, 0.0], [6.022, 6.022, 1.411], [6.022, 2.007, 1.411], [2.007, 6.022, 1.411], [2.007, 2.007, 1.411], [0.0, 6.022, 2.822], [0.0, 2.007, 2.822], [4.015, 6.022, 2.822], [4.015, 2.007, 2.822], [0.0, 0.0, 4.245], [0.0, 4.015, 4.245], [4.015, 0.0, 4.245], [4.015, 4.015, 4.245], [6.044, -0.077, 5.666], [5.975, 4.025, 5.692], [2.006, -0.021, 5.669], [2.033, 4.03, 5.674], [6.043, 1.945, 7.01], [1.96, 2.003, 7.056], [2.042, 6.022, 7.127], [6.07, 6.009, 7.199], [7.981, 2.623, 8.306], [3.973, 1.476, 8.466], [4.035, 5.985, 8.625], [0.093, 6.143, 8.654], [7.789, 0.452, 9.142], [4.551, 3.69, 9.208], [3.552, 0.864, 11.032], [3.643, 6.225, 11.129], [0.628, 5.931, 11.146], [6.16, 0.587, 11.195], [6.272, 3.712, 11.205], [0.895, 0.889, 11.28], [3.295, 3.541, 11.3], [4.85, 2.185, 12.628], [2.15, 7.515, 12.639], [7.452, 2.134, 12.673], [2.144, 4.846, 12.765], [4.834, 7.536, 12.762], [2.162, 2.154, 12.772], [4.805, 4.789, 12.774], [7.52, 7.546, 12.785], [7.472, 4.816, 12.833], [0.795, 3.491, 13.997], [3.492, 0.816, 13.998], [6.154, 6.178, 14.009], [3.47, 6.179, 14.036], [0.824, 6.194, 14.045], [6.164, 0.846, 14.053], [0.814, 0.813, 14.059], [3.495, 3.5, 14.072], [6.147, 3.478, 14.076], [6.155, 6.17, 16.367], [6.154, 3.482, 16.404], [6.156, 0.821, 16.393], [3.477, 6.172, 16.383], [3.483, 3.486, 16.401], [3.483, 0.814, 16.37], [0.811, 6.172, 16.385], [0.803, 3.485, 16.364], [0.808, 0.814, 16.396], [4.819, 4.831, 17.778], [4.819, 2.151, 17.788], [4.819, 7.507, 17.766], [2.143, 4.83, 17.776], [2.144, 2.151, 17.767], [2.145, 7.507, 17.784], [7.497, 4.829, 17.767], [7.497, 2.152, 17.785], [7.497, 7.506, 17.775], [6.159, 6.17, 19.146], [6.16, 3.497, 19.152], [6.158, 0.813, 19.152], [3.484, 6.17, 19.148], [3.48, 3.494, 19.15], [3.482, 0.816, 19.151], [0.803, 6.168, 19.148], [0.806, 3.495, 19.146], [0.807, 0.816, 19.152], [6.156, 6.161, 21.48], [6.156, 3.484, 21.482], [6.155, 0.805, 21.482], [3.482, 6.163, 21.478], [3.481, 3.482, 21.479], [3.481, 0.806, 21.48], [0.802, 6.161, 21.478], [0.802, 3.482, 21.477], [0.804, 0.806, 21.481], [4.818, 4.823, 22.859], [4.817, 2.144, 22.859], [4.817, 7.499, 22.862], [2.143, 4.823, 22.846], [2.143, 2.142, 22.856], [2.142, 7.499, 22.858], [7.493, 4.823, 22.86], [7.494, 2.142, 22.854], [7.494, 7.499, 22.858], [6.154, 6.166, 24.247], [6.152, 3.483, 24.244], [6.156, 0.808, 24.25], [3.476, 6.164, 24.241], [3.478, 3.486, 24.236], [3.478, 0.808, 24.257], [0.808, 6.165, 24.244], [0.808, 3.483, 24.219], [0.805, 0.805, 24.256]]}, "structure_relaxed_in_r2scan": {"lattice_angstrom": [[8.029, 0.0, 0.0], [0.0, 8.029, 0.0], [-1.356, 2.927, 40.464]], "species": ["Si", "Si", "Si", "Si", "Si", "Si", "Si", "Si", "Si", "Fe", "Fe", "Fe", "Fe", "Fe", "Fe", "Fe", "Fe", "Fe", "Ga", "As", "As", "Al", "Al", "As", "Al", "As", "Fe", "Al", "As", "As", "As", "As", "Ga", "Ga", "Ga", "Ga", "As", "As", "As", "As", "Al", "Al", "Al", "Al", "As", "As", "As", "As", "Ga", "Ga", "Ga", "Ga", "As", "As", "As", "As", "Al", "Al", "Al", "Al", "As", "As", "As", "As", "Ga", "Ga", "Ga", "Ga", "As", "As", "As", "As", "Al", "Al", "Al", "Al", "As", "As", "As", "As", "Ga", "Ga", "Al", "Ga", "Ga", "As", "As", "As", "As", "Fe", "Fe", "Fe", "Fe", "Fe", "Fe", "Fe", "Fe", "Fe", "Si", "Si", "Si", "Si", "Si", "Si", "Si", "Si", "Si", "Si", "Si", "Si", "Si", "Si", "Si", "Si", "Si", "Si", "Fe", "Fe", "Fe", "Fe", "Fe", "Fe", "Fe", "Fe", "Fe", "Si", "Si", "Si", "Si", "Si", "Si", "Si", "Si", "Si", "Si", "Si", "Si", "Si", "Si", "Si", "Si", "Si", "Si", "Fe", "Fe", "Fe", "Fe", "Fe", "Fe", "Fe", "Fe", "Fe", "Si", "Si", "Si", "Si", "Si", "Si", "Si", "Si", "Si"], "cartesian_positions_angstrom": [[2.175, 0.538, -13.872], [4.83, 0.556, -13.828], [4.816, 3.263, -13.815], [2.177, 3.227, -13.799], [7.52, 3.267, -13.811], [7.517, 5.921, -13.792], [7.512, 0.548, -13.816], [4.825, 5.922, -13.785], [2.16, 5.912, -13.792], [0.834, 1.866, -12.625], [0.844, 7.258, -12.526], [3.482, 7.273, -12.485], [6.17, 7.258, -12.508], [6.159, 4.592, -12.492], [6.135, 1.913, -12.501], [0.849, 4.579, -12.498], [3.534, 1.854, -12.498], [3.468, 4.564, -12.463], [7.564, 3.201, -10.999], [2.108, 0.525, -11.023], [4.836, 3.301, -10.982], [7.565, 5.934, -10.924], [7.523, 0.611, -10.963], [4.939, 0.496, -10.932], [4.755, 5.938, -10.852], [2.102, 4.071, -10.595], [2.12, 6.228, -10.34], [2.112, 2.09, -9.116], [0.281, 6.085, -8.638], [3.866, 6.074, -8.598], [7.802, 1.988, -8.551], [4.312, 2.027, -8.278], [8.006, 4.136, -7.141], [8.008, 7.952, -7.089], [3.998, 4.121, -7.086], [4.028, 7.984, -7.067], [6.028, -0.03, -5.649], [6.023, 4.057, -5.678], [1.999, -0.0, -5.67], [1.978, 4.02, -5.678], [6.022, 6.022, -4.256], [6.022, 2.007, -4.256], [2.007, 6.022, -4.256], [2.007, 2.007, -4.256], [0.0, 6.022, -2.844], [0.0, 2.007, -2.844], [4.015, 6.022, -2.844], [4.015, 2.007, -2.844], [0.0, 0.0, -1.422], [0.0, 4.015, -1.422], [4.015, 0.0, -1.422], [4.015, 4.015, -1.422], [6.022, 0.0, 0.0], [6.022, 4.015, 0.0], [2.007, 0.0, 0.0], [2.007, 4.015, 0.0], [6.022, 6.022, 1.411], [6.022, 2.007, 1.411], [2.007, 6.022, 1.411], [2.007, 2.007, 1.411], [0.0, 6.022, 2.822], [0.0, 2.007, 2.822], [4.015, 6.022, 2.822], [4.015, 2.007, 2.822], [0.0, 0.0, 4.245], [0.0, 4.015, 4.245], [4.015, 0.0, 4.245], [4.015, 4.015, 4.245], [6.04, -0.067, 5.649], [5.981, 4.03, 5.674], [2.005, -0.018, 5.655], [2.031, 4.029, 5.659], [6.04, 1.953, 7.003], [1.95, 2.004, 7.049], [2.042, 6.022, 7.109], [6.076, 6.015, 7.172], [7.977, 2.606, 8.31], [3.968, 1.487, 8.455], [4.046, 6.011, 8.585], [0.084, 6.104, 8.629], [7.793, 0.421, 9.131], [4.521, 3.714, 9.199], [3.545, 0.868, 11.05], [3.628, 6.233, 11.131], [0.648, 5.923, 11.144], [6.145, 0.591, 11.19], [6.266, 3.718, 11.196], [0.904, 0.885, 11.277], [3.282, 3.532, 11.299], [4.863, 2.193, 12.619], [2.138, 7.51, 12.678], [7.447, 2.115, 12.648], [2.149, 4.855, 12.771], [4.825, 7.524, 12.767], [2.164, 2.144, 12.776], [4.798, 4.793, 12.762], [7.524, 7.533, 12.767], [7.483, 4.817, 12.826], [0.795, 3.487, 13.993], [3.495, 0.814, 13.995], [6.155, 6.165, 13.999], [3.478, 6.17, 14.037], [0.813, 6.187, 14.051], [6.165, 0.834, 14.04], [0.804, 0.816, 14.052], [3.494, 3.498, 14.064], [6.146, 3.478, 14.063], [6.157, 6.168, 16.366], [6.159, 3.489, 16.395], [6.157, 0.814, 16.387], [3.482, 6.17, 16.384], [3.48, 3.49, 16.398], [3.483, 0.814, 16.367], [0.807, 6.168, 16.391], [0.805, 3.49, 16.363], [0.808, 0.815, 16.394], [4.819, 4.829, 17.792], [4.82, 2.152, 17.796], [4.819, 7.506, 17.785], [2.144, 4.83, 17.793], [2.144, 2.152, 17.784], [2.145, 7.507, 17.799], [7.498, 4.829, 17.783], [7.496, 2.151, 17.794], [7.497, 7.507, 17.789], [6.159, 6.166, 19.169], [6.16, 3.494, 19.172], [6.158, 0.812, 19.171], [3.484, 6.167, 19.172], [3.48, 3.492, 19.172], [3.482, 0.814, 19.17], [0.803, 6.165, 19.172], [0.805, 3.493, 19.168], [0.806, 0.815, 19.172], [6.158, 6.165, 21.507], [6.158, 3.49, 21.508], [6.157, 0.81, 21.506], [3.484, 6.166, 21.505], [3.483, 3.488, 21.505], [3.482, 0.811, 21.505], [0.802, 6.165, 21.507], [0.803, 3.488, 21.503], [0.804, 0.81, 21.505], [4.818, 4.828, 22.898], [4.82, 2.149, 22.889], [4.819, 7.505, 22.892], [2.145, 4.827, 22.885], [2.144, 2.147, 22.885], [2.142, 7.503, 22.89], [7.494, 4.827, 22.898], [7.495, 2.146, 22.887], [7.496, 7.505, 22.894], [6.157, 6.172, 24.3], [6.155, 3.483, 24.295], [6.155, 0.811, 24.304], [3.478, 6.172, 24.293], [3.481, 3.484, 24.286], [3.479, 0.812, 24.306], [0.808, 6.168, 24.303], [0.809, 3.483, 24.268], [0.808, 0.808, 24.305]]}}], "notes_on_the_results": {"notes": ["the search could add or remove atoms at the chemical potentials given, as if from a reservoir, and the interface energy includes what that gained; had the two crystals been their only source, with pure elements left over or the alloy's proportions shifted, the same cells would give 2.94 J/m², or less if those elements reacted in turn", "along (001) this ordered alloy is a stack of pure planes, and the search tried only three of each face's four endings, so which parent compound's layer meets the contact, and a surplus of up to a plane, may come from that limit or from only a slight preference"]}, "run_times": ["structure search with the learned potential PET-MAD, 3 runs (140 to 161 atoms): 677 to 853 s each on 16 vCPUs (AMD EPYC).", "r²SCAN relaxation in our DFT code (161 atoms): 152 s on 16 vCPUs (AMD EPYC).", "r²SCAN single point in our DFT code (161 atoms): 956 s on 16 vCPUs (AMD EPYC)."]}